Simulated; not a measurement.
{"material": "amorphous Sb₄₈Ge₁₆Se₂₉S₇", "family": "selector and phase-change alloys", "design": {"base": "Sb", "second": "Ge", "second_percent": 16, "third": "S", "third_percent": 7, "fourth": "Se", "fourth_percent": 29}, "nominal_atomic_percent": {"Ge": 16.0, "S": 7.0, "Sb": 48.0, "Se": 29.0}, "method": "One cell of this glass, which learned potentials quenched from the melt and DFT then relaxed. One cell's values scatter about the glass's. The melts were cooled under a load, which was chosen to bring six trial glasses near their measured densities. So fast a quench leaves more disorder than a real glass has, and the composition may really crystallise or unmix. VASP then calculated the cells in r²SCAN+rVV10 at one k-point, without spin. A cell counts as relaxed if no force is over 0.15 eV/Å. A learned potential proposes how the ions follow a strain or a field, and directions in which it slides are pinned. That can leave one cell's modulus a fifth too high. The moduli are Voigt's averages, an upper bound. Neighbours are counted within 0.4 Å of the sum of their covalent radii but not across four-membered rings, and their means are over the atoms. The mean bond length averages each kind of bond's median. The formation energy is from the elements' crystals and molecules, whose runs had their own cutoff and k-meshes, with no correction. The electrons' responses are plain r²SCAN's. The spectrum is of independent electrons on a finer mesh, with the empty bands raised by HSE06's shift. Tauc's line is fitted where α is 100,000 to 400,000 per cm. The index is at 1550 nm, from that spectrum alone. The index leaves out the defects' absorption, below the Tauc gap or under 0.25 eV in r²SCAN. A nearly gapless cell's index can be a fifth from the others'.", "check_against_measurements": {"summary": "Against measurements on chalcogenide films and glasses, this method's mean error, and its root-mean-square error in a change, were: density 3% low and 4% (32 cases, and 1 with no value); Young's modulus 14% low and 20% (32 cases); index 7% high and 11% (18 cases); dielectric constant κ 4% high and 24% (8 cases, and 2 with no value); Tauc gap 22% low and 29% (27 cases). Over amorphous materials of all sorts, they were 1% high and 2% for 50 bond lengths, and 1% high and 13% for 53 coordination numbers. Between like materials the Tauc gap did no better than predicting no change. There were too few cases to judge dielectric constant κ. No formation energy or thermal conductivity was compared.", "properties": {"density": {"bar": "met", "least_change_taken_as_resolved": "10%"}, "Young's modulus": {"bar": "missed, with an error in a change of 20%, against a bar of 13% and 44% for predicting no change", "least_change_taken_as_resolved": "22%"}, "refractive index": {"bar": "missed, with an error in a change of 11%, against a bar of 3.5% and 22% for predicting no change", "least_change_taken_as_resolved": "13%"}, "mean bond length": {"bar": "missed, with an error in a change of 2.7% among films, against a bar of 2% and 22% for predicting no change", "least_change_taken_as_resolved": "4%"}, "mean coordination number": {"bar": "missed, with an error in a change of 13% (15% among films), against a bar of 10% and 69% for predicting no change", "least_change_taken_as_resolved": "17%"}}, "failed": {"Tauc gap, between like materials": "an error in a change of 29%, against a bar of 9% and 24% for predicting no change"}}, "atoms_in_the_cell": {"Ge": 16, "S": 7, "Sb": 48, "Se": 29}, "density_g_per_cm3": 5.175, "youngs_modulus_gpa": 23.999, "mean_coordination": 2.84, "mean_bond_length_angstrom": 2.652, "formation_energy_ev_per_atom": -0.052, "bulk_modulus_gpa": 18.358, "shear_modulus_gpa": 9.359, "failures": [], "structure_from_the_learned_potential": {"cubic_cell_side_angstrom": 14.323, "positions_angstrom": {"Ge": [[6.407, 1.154, 4.927], [4.673, 1.787, 12.417], [7.969, 4.243, 11.397], [6.204, 4.703, 7.689], [12.517, 11.46, 8.146], [13.079, 3.864, 8.449], [6.317, 7.179, 14.214], [9.49, 7.699, 5.269], [4.426, 12.013, 9.389], [10.676, 2.461, 10.508], [5.664, 8.955, 3.459], [11.968, 9.181, 0.601], [12.778, 8.93, 6.206], [7.096, 0.103, 13.873], [13.191, 0.254, 9.528], [9.545, 2.329, 3.789]], "S": [[4.004, 7.399, 13.495], [11.448, 7.209, 1.501], [7.905, 5.671, 9.656], [9.006, 1.176, 14.117], [8.479, 2.3, 10.45], [11.143, 0.999, 8.903], [11.498, 10.814, 6.184]], "Sb": [[7.133, 10.597, 5.023], [8.088, 1.099, 7.064], [5.881, 6.311, 4.058], [4.54, 2.92, 5.451], [2.197, 4.4, 11.615], [0.156, 6.337, 11.035], [12.225, 2.787, 6.154], [1.739, 11.132, 6.78], [0.207, 2.892, 1.025], [5.903, 8.731, 9.862], [2.601, 1.265, 6.741], [2.182, 8.697, 5.309], [3.758, 13.072, 5.847], [6.078, 11.181, 11.301], [0.957, 2.035, 12.691], [11.713, 11.096, 10.749], [13.473, 13.185, 11.87], [5.557, 13.243, 3.647], [9.46, 3.527, 6.173], [12.918, 0.311, 4.055], [11.493, 6.66, 6.654], [8.314, 7.777, 10.99], [8.402, 3.471, 0.509], [0.874, 6.497, 1.267], [3.117, 5.213, 14.28], [2.506, 13.475, 14.082], [1.005, 2.311, 4.557], [8.989, 7.896, 1.411], [14.298, 12.54, 0.877], [9.534, 9.184, 8.777], [10.17, 12.252, 14.321], [3.003, 3.917, 8.674], [1.238, 9.476, 0.879], [0.785, 12.664, 3.664], [7.488, 8.334, 6.88], [10.038, 13.968, 3.705], [1.331, 11.409, 11.086], [13.045, 3.797, 13.041], [8.147, 11.73, 9.26], [3.222, 2.776, 2.823], [3.011, 14.178, 2.512], [12.692, 5.142, 4.503], [1.104, 5.067, 5.456], [3.165, 10.768, 13.35], [4.217, 6.747, 11.007], [12.727, 0.641, 1.234], [9.549, 9.778, 3.548], [11.79, 11.268, 2.312]], "Se": [[7.253, 2.566, 3.19], [10.628, 3.515, 2.021], [0.214, 2.223, 9.472], [6.293, 0.053, 11.652], [9.57, 13.488, 6.196], [8.525, 6.156, 3.679], [9.612, 4.948, 12.962], [9.96, 9.692, 13.604], [2.018, 8.063, 10.565], [11.626, 1.686, 12.515], [9.729, 12.679, 11.086], [0.223, 5.761, 8.433], [14.026, 9.509, 8.209], [2.419, 5.846, 3.306], [6.221, 9.32, 1.173], [5.275, 1.252, 0.515], [14.127, 8.912, 4.207], [7.608, 12.313, 0.543], [3.591, 10.073, 8.27], [5.593, 13.189, 7.662], [6.021, 4.018, 12.677], [5.336, 2.835, 9.079], [13.741, 13.433, 7.51], [13.741, 8.947, 13.343], [4.182, 6.151, 7.984], [11.43, 4.636, 9.985], [3.411, 9.876, 3.33], [2.671, 13.426, 10.12], [5.749, 5.484, 1.633]]}}, "structure_relaxed_by_dft": {"cubic_cell_side_angstrom": 14.51, "positions_angstrom": {"Ge": [[6.538, 0.932, 4.995], [4.846, 1.693, 12.524], [8.159, 4.344, 11.533], [6.348, 4.804, 6.88], [12.782, 11.592, 8.303], [13.299, 3.888, 8.532], [6.385, 7.274, 14.437], [9.61, 8.198, 5.267], [4.435, 12.197, 9.646], [10.843, 2.496, 10.585], [5.604, 9.041, 3.516], [12.138, 9.254, 0.482], [13.043, 8.998, 6.478], [7.231, 0.098, 14.105], [13.406, 0.281, 9.646], [9.635, 2.242, 3.741]], "S": [[4.066, 7.34, 13.611], [11.522, 7.296, 1.333], [8.179, 5.851, 9.888], [9.13, 1.214, 14.199], [8.632, 2.426, 10.485], [11.35, 1.011, 8.994], [11.83, 10.917, 6.351]], "Sb": [[6.808, 10.512, 5.428], [8.291, 0.964, 7.077], [6.044, 6.409, 4.02], [4.788, 2.873, 5.369], [2.353, 4.268, 11.854], [0.332, 6.271, 11.185], [12.424, 2.881, 6.178], [1.902, 11.41, 6.912], [0.097, 2.901, 1.092], [6.01, 8.73, 9.988], [2.848, 2.073, 7.281], [2.37, 8.973, 5.405], [3.648, 13.612, 6.188], [6.134, 11.199, 11.449], [1.077, 1.966, 13.055], [11.841, 11.292, 10.854], [13.629, 13.335, 12.002], [5.441, 13.153, 4.01], [9.559, 3.408, 6.151], [13.018, 0.308, 4.007], [11.541, 6.832, 6.562], [8.458, 7.935, 11.191], [8.451, 3.471, 0.459], [0.9, 6.6, 1.242], [3.108, 5.19, 14.467], [2.556, 13.743, 0.136], [1.048, 2.532, 5.033], [9.122, 8.142, 1.539], [14.403, 12.819, 0.692], [9.613, 9.383, 8.965], [10.36, 12.49, 0.136], [3.415, 4.613, 8.692], [1.064, 9.573, 0.86], [14.4, 12.331, 3.55], [7.651, 8.278, 7.106], [10.26, 14.097, 3.68], [1.322, 11.472, 11.379], [13.326, 3.703, 13.093], [8.204, 11.887, 9.471], [3.097, 2.526, 3.002], [2.862, 14.119, 3.005], [12.767, 5.249, 4.476], [0.99, 5.414, 5.377], [3.053, 11.006, 13.73], [4.347, 6.638, 11.153], [12.78, 0.69, 1.167], [9.252, 10.323, 3.565], [11.918, 11.11, 2.428]], "Se": [[7.351, 2.151, 3.079], [10.637, 3.569, 2.022], [0.269, 2.237, 9.538], [6.508, 14.462, 11.852], [9.717, 13.517, 6.159], [8.735, 6.446, 3.758], [9.736, 4.966, 13.196], [10.1, 9.972, 13.826], [2.194, 8.002, 10.625], [11.789, 1.681, 12.595], [9.872, 12.92, 11.218], [0.257, 5.778, 8.563], [14.165, 9.568, 8.522], [2.422, 6.137, 3.309], [6.271, 9.406, 1.241], [5.373, 1.257, 0.451], [14.419, 8.797, 4.52], [7.798, 12.542, 0.681], [3.614, 10.284, 8.507], [5.506, 13.578, 8.038], [6.146, 4.027, 12.72], [5.696, 3.3, 8.76], [13.952, 13.573, 7.646], [13.884, 8.991, 13.39], [4.374, 6.342, 6.986], [11.644, 4.663, 10.065], [3.34, 9.941, 3.197], [2.657, 13.531, 10.493], [5.846, 5.532, 1.64]]}}, "run_times": ["melt and quench on a learned NEP in LAMMPS, and an anneal on PET-MAD-S 1.6, 6 runs (100 atoms): 1,068 to 1,305 s each on 4 vCPUs (AMD EPYC).", "r²SCAN+rVV10 relaxation in VASP, 6 runs (100 atoms): 827 to 1,271 s each on 16 vCPUs (AMD EPYC).", "r²SCAN response to a field in VASP, with no result, 3 runs: 97 to 7,192 s each on 16 vCPUs (AMD EPYC, Intel Xeon).", "r²SCAN+rVV10 elastic constants in VASP, 6 runs (100 atoms): 1,158 to 2,014 s each on 16 vCPUs (AMD EPYC, Intel Xeon).", "HSE06 levels in VASP, 4 runs (100 atoms): 166 to 199 s each on 16 vCPUs (AMD EPYC, Intel Xeon).", "r²SCAN optical spectrum in VASP, 4 runs (100 atoms): 432 to 1,645 s each on 16 vCPUs (AMD EPYC, Intel Xeon).", "r²SCAN response to a field in VASP (100 atoms): 2,673 s on 16 vCPUs (AMD EPYC).", "r²SCAN+rVV10 force constants in VASP (100 atoms): 581 s on 16 vCPUs (Intel Xeon)."]}